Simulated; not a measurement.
{"formula": "NiPd2F8", "space_group": "C2/m", "property": "relaxed structure and formation energy", "method": {"name": "r²SCAN+U (U = 2.4 eV on Ni)", "program": "dft", "known_error": "On oxides and halides with a U in our tests, it missed measured formation enthalpies by 0.03 eV per atom and volumes by 1% on average. Its competing phases and elements may have used one too. Put on one zero, their energies agreed within 0.13 meV per atom in nine of ten, but about one magnetic run in fifty ended in another state."}, "notes": ["A learned potential took the relaxation's first steps, and DFT finished it. No distortion of lower symmetry was looked for, except any that an order of spins or orbitals brings, so the crystal may be unstable against one.", "The hull is built from a list of measured and predicted phases of these elements, in the same method. Most of those were relaxed by a learned potential and then loosely by DFT, which in a few left the potential's cell as it was.", "The energies of the metals with a U, and of O₂, F₂ and Cl₂, each have a shift that is fitted to measured formation enthalpies.", "In our tests on fluorides of Cr and Co, the method favoured the metal's higher valence by about 0.2 eV per metal atom, which bears on the energy above the hull.", "A label such as F1 counts that element's sites, in the structure's order.", "The formation energy is relative to Ni's fitted energy, fcc Pd (ferromagnetic in r²SCAN, unlike the real metal; the moments lower that metal by about 10 meV per Pd atom) and F₂'s fitted energy.", "Our list of phases has no other structure of this formula, so none was compared.", "Its gap is called direct or indirect in the zone of the magnetic cell, which is twice as large as the crystal's primitive cell and folds its bands.", "r²SCAN+U can choose the wrong magnetic order, or give one to a crystal that really has none."], "caution": "Some of these results are doubtful; see the notes after them.", "structure": {"cell": {"a": 9.021, "b": 6.589, "c": 4.544, "beta": 93.46}, "sites": [["Ni", "2a", 0, 0, 0], ["Pd", "4i", 0.375, 0, 0.7515], ["F", "4i", 0.1608, 0, 0.7329], ["F", "4i", 0.4037, 0, 0.2492], ["F", "8j", 0.1205, 0.2059, 0.2384]], "relaxed_in": "r²SCAN+U (U = 2.4 eV on Ni)", "before_relaxation": {"source": "a calculated one from the Alexandria database", "space_group": "C2/m", "cell": {"a": 9.254, "b": 6.694, "c": 4.561, "beta": 91.27}, "sites": [["Ni", "2a", 0, 0, 0], ["Pd", "4i", 0.3783, 0, 0.7571], ["F", "4i", 0.1669, 0, 0.7338], ["F", "4i", 0.4027, 0, 0.2541], ["F", "8j", 0.1163, 0.2057, 0.237]]}}, "values": {"formation_energy_eV_per_atom": -1.644, "energy_above_hull_meV_per_atom": 76, "band_gap_eV": 1.22, "gap_is_direct": true, "least_direct_gap_eV": 1.22, "density_g_per_cm3": 5.22, "volume_Å3_per_atom": 12.26, "magnetic_order": "antiferromagnetic", "kind_of_order_is_decided_in_this_method": true, "net_moment_μB_per_formula_unit": 0.0, "dimensions_of_bonding": 3, "is_polar": false, "nearest_neighbours_Å": {"Pd–F": 1.93, "Ni–F": 1.95}, "neighbours": {"Ni": "6 F (2 at 1.95 and 4 at 2.01 Å) [NiF₆ octahedron, angles 85 to 95°]", "Pd": "6 F (4 at 1.93 to 2.00 and 2 at 2.26 to 2.31 Å)", "F1": "1 Pd at 1.93 Å and 1 Ni at 1.95 Å (Pd–F–Ni 139°)", "F2": "3 Pd (1 at 2.00, 1 at 2.26 and 1 at 2.31 Å)", "F3": "1 Pd at 1.94 Å and 1 Ni at 2.01 Å (Pd–F–Ni 134°)"}, "shortest_distances_of_other_pairs_Å": {"Pd–Pd": 3.09, "Ni–Pd": 3.63}, "lowest_mixture_of_other_formulas": [{"formula": "PdF3", "space_group": "R-3", "share_of_atoms": 0.727, "formation_energy_eV_per_atom": -1.499, "structure_is_from": "our own calculations"}, {"formula": "NiF2", "space_group": "P4_2/mnm", "share_of_atoms": 0.273, "formation_energy_eV_per_atom": -2.309, "structure_is_from": "the Materials Project"}], "energy_above_that_mixture_meV_per_atom": 76}, "notes_on_the_results": {"notes": ["Through its 6 F, Ni shares corners with 6 Pd. Through its 6 F, Pd shares edges with 2 Pd, and corners with 3 Ni and 2 Pd (Pd–F–Pd 167°).", "The relaxed crystal is itself among the listed phases, one from Alexandria.", "Occupations of the d shells' natural orbitals, out of 1 for each spin, with U = 2.4 eV on Ni: Ni, majority 1.00 × 2, 0.99 × 2, 0.97 and minority 1.00, 0.99 × 2, 0.11, 0.10.", "The crystal has moments on Pd, which has no U, and in our tests on such compounds the gap in r²SCAN+U was typically a third of HSE06's."]}, "run_times": {"relaxation_and_ground_state": ["The learned potential PET-OMat, first guess at the structure, which DFT may not use (11 atoms): 9 s on 4 vCPUs (AMD EPYC).", "r²SCAN+U single point, 3 runs (11 atoms): from 12 s (64 k-points, spin-polarised) to 18 s (200 k-points, light settings) on 4 vCPUs (AMD EPYC), summing to 45 s.", "r²SCAN+U single point, 20 runs (spin-polarised): from 10 s (11 atoms, 200 k-points, light settings) to 45 s (22 atoms, 168 k-points) on 16 vCPUs (AMD EPYC), summing to 5.5 min.", "r²SCAN+U search for the lowest filling of the orbitals (11 atoms, 30 k-points, spin-polarised, light settings): 36 s on 4 vCPUs (AMD EPYC).", "r²SCAN+U relaxation, 3 runs (spin-polarised): from 28 s (11 atoms, 256 k-points, 8 steps) to 44 s (11 atoms, 672 k-points, 5 steps) on 16 vCPUs (AMD EPYC), summing to 1.7 min.", "r²SCAN+U single point with band energies, 3 runs (22 atoms, 168 k-points, spin-polarised): from 43 s (bands at 60 k-points) to 63 s (bands at 156 k-points) on 16 vCPUs (AMD EPYC), summing to 2.5 min.", "Together these used 2.7 vCPU-hours."]}}